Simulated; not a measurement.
{"material": "YAu on 3C-SiC(110)", "family": "contacts to silicon carbide", "design": {"semiconductor": "3C-SiC", "face": "(110)", "contact": "YAu"}, "name": "YAu on 3C-SiC(110)", "semiconductor": "3C-SiC", "semiconductor_face": "(110)", "contact": "YAu", "contact_structure": "relaxed from COD 1510318", "contact_space_group": "Pm-3m", "spin": "none, so any magnetic order is left out", "terminating_element": null, "segregated_element": null, "method": "Periodic cells of alternating semiconductor and contact, each with two interfaces and its own orientation of the contact, which takes the strain. The learned potential PET-MAD chose each cell's endings and arrangement. Our DFT code then relaxed all but the semiconductor's middle in r²SCAN (PAW, 480 eV). A barrier joins r²SCAN's Fermi level to the bulk's HSE06 band edges through the electrostatic potential in that middle, with spin–orbit coupling in the valence edge. It and the interface energy are means of the cell's two interfaces. The interface energy is against the bulk semiconductor and the strained contact, whose strain energy is the learned potential's, at the chemical potentials given, which are in the middle of any range that is left free, and against the pure element for any added atoms. That with no reservoir has each cell at the potentials that favour it least, of those that the two crystals allow. A relaxation has settled once its forces are under 0.12 eV/Å and the next step promises under 0.03 eV, or once they are under 0.35 eV/Å and two steps have gained under 0.03 eV.", "check_against_measurements": {"summary": "This method failed its comparison with measurements on such contacts. Against 8 published barriers of cleanly laid or reacted contacts on bare 6H-SiC, it was 0.39 eV off (root mean square), and 0.18 eV too high on average. Seven more, on oxygen-covered 3C-SiC, were 0.71 eV too low. Over all 15, the difference between two contacts was 0.51 eV off, which is worse than the 0.41 eV of predicting none, and had the right sign in only 12 of 23 pairs that differ by 0.2 eV or more. Most compounds, and interface energies, are unchecked. The calculated gaps are 0.11 to 0.14 eV under the measured ones in Hara's thesis (Kyoto University). So these values are this method's, and aren't known to be a real contact's.", "properties": {}}, "notes": ["every interface is clean and at 0 K; the search lets the outer 3 to 4 Å of each crystal mix, which for a reactive metal can take up most or all of the contact, as that may be only 11 Å thick", "the search is short and can miss the lowest arrangement, and the barriers have no image lowering or band bending", "the k-mesh is shifted to leave out the zone's centre, so states at a band's very edge aren't sampled; a negative barrier means that the Fermi level lies in the band, and its size is rough", "VASP supplied the band edges' small steps from the k-mesh to the true extrema, and the spin–orbit shift"], "electron_barrier_eV": 0.75, "hole_barrier_eV": 1.48, "hse06_band_gap_eV": 2.22, "interface_energy_J_per_m2": 1.83, "interface_energy_with_no_reservoir_J_per_m2": 1.86, "values_are": "means over the cells", "cells_without_a_result": 0, "barrier_standard_error_eV": 0.19, "barrier_standard_error_is": "from the 0.27 eV by which such a contact's cells usually scatter", "chemical_potentials_against_the_elements_eV": {"Si": -0.36, "C": -0.36, "Y": -0.94, "Au": -0.94}, "cells": [{"contact_face": "(110)", "contact_strains_percent": [-0.8, -0.8], "area_angstrom2": 53.6, "formula": "C57Au18Si58Y18", "electron_barrier_eV": 0.8, "hole_barrier_eV": 1.42, "interface_energy_J_per_m2": 1.87, "rough_electron_barriers_at_the_semiconductors_upper_and_lower_faces_from_the_field_in_its_middle_eV": [1.18, 0.42], "k_mesh": [4, 4, 1], "largest_force_eV_per_angstrom": 0.09, "relaxation_settled": true, "thickest_mixed_layer_angstrom": 0.0, "contact_atoms": 36, "contact_atoms_over_3.6_angstrom_from_the_semiconductors": 24, "structure_from_the_learned_potential": {"lattice_angstrom": [[6.157, 0.0, 0.0], [0.0, 8.707, 0.0], [-2.524, -2.774, 38.644]], "species": ["Au", "Au", "Y", "Y", "Au", "Y", "Y", "Au", "Au", "Au", "Y", "Y", "C", "Si", "C", "Si", "Si", "Si", "C", "C", "C", "Si", "Si", "C", "Si", "C", "Si", "Si", "C", "Si", "Si", "C", "C", "C", "Si", "C", "C", "C", "Si", "Si", "Si", "Si", "C", "Si", "C", "Si", "C", "Si", "C", "Si", "C", "Si", "C", "Si", "C", "Si", "C", "Si", "C", "Si", "C", "Si", "C", "Si", "C", "Si", "C", "Si", "C", "Si", "C", "Si", "C", "Si", "C", "Si", "C", "Si", "C", "Si", "C", "Si", "C", "Si", "C", "Si", "C", "Si", "C", "Si", "C", "Si", "C", "Si", "C", "Si", "C", "Si", "C", "Si", "C", "Si", "C", "Si", "C", "Si", "C", "Si", "C", "Si", "C", "C", "Si", "C", "Si", "C", "C", "Si", "Si", "C", "Si", "Si", "Si", "C", "Si", "C", "C", "Y", "Y", "Au", "Y", "Au", "Au", "Au", "Y", "Y", "Y", "Au", "Au", "Y", "Y", "Y", "Au", "Au", "Au", "Y", "Y", "Y", "Au", "Au", "Au"], "cartesian_positions_angstrom": [[3.872, 0.641, -16.655], [2.361, 3.698, -16.029], [0.706, 0.095, -16.217], [5.463, 3.26, -16.15], [0.395, 5.966, -15.609], [3.518, 6.486, -15.73], [3.078, 1.611, -14.004], [4.435, 4.636, -13.746], [1.758, 7.648, -13.601], [-0.049, 1.321, -13.607], [1.39, 4.631, -13.017], [4.694, 7.279, -12.128], [3.052, 3.162, -11.653], [4.679, 2.18, -11.583], [0.009, 3.286, -11.494], [1.466, 2.142, -11.481], [1.538, 7.058, -11.22], [3.127, 4.404, -10.147], [4.604, 5.548, -10.117], [4.626, 0.934, -10.109], [1.547, 5.49, -10.086], [6.102, 4.447, -10.062], [2.986, 8.653, -9.931], [1.534, 1.108, -9.934], [0.095, 8.644, -9.912], [3.095, 3.287, -8.552], [4.607, 6.511, -8.512], [4.621, 2.163, -8.514], [6.141, 3.295, -8.508], [1.537, 2.236, -8.455], [1.546, 6.502, -8.438], [3.071, 7.598, -8.408], [0.006, 7.581, -8.403], [4.618, 1.096, -6.95], [3.095, 4.343, -6.956], [4.615, 5.443, -6.943], [1.537, 1.109, -6.929], [1.542, 5.409, -6.928], [6.141, 4.347, -6.935], [3.075, 0.012, -6.908], [0.003, 0.007, -6.907], [4.617, 6.527, -5.394], [3.081, 3.266, -5.401], [4.618, 2.181, -5.392], [3.077, 7.619, -5.383], [1.541, 6.523, -5.388], [6.154, 3.266, -5.39], [1.539, 2.185, -5.383], [6.159, 7.617, -5.382], [0.0, 0.0, -3.848], [4.618, 5.442, -3.848], [0.0, 4.354, -3.848], [4.618, 1.088, -3.848], [3.079, 0.0, -3.848], [1.539, 5.442, -3.848], [3.079, 4.354, -3.848], [1.539, 1.088, -3.848], [1.539, 2.177, -2.309], [0.0, 7.619, -2.309], [1.539, 6.531, -2.309], [0.0, 3.265, -2.309], [4.618, 2.177, -2.309], [3.079, 7.619, -2.309], [4.618, 6.531, -2.309], [3.079, 3.265, -2.309], [3.079, 4.354, -0.77], [1.539, 1.088, -0.77], [3.079, 0.0, -0.77], [1.539, 5.442, -0.77], [6.157, 4.354, -0.77], [4.618, 1.088, -0.77], [6.157, 0.0, -0.77], [4.618, 5.442, -0.77], [4.618, 6.531, 0.77], [3.079, 3.265, 0.77], [4.618, 2.177, 0.77], [3.079, 7.619, 0.77], [1.539, 6.531, 0.77], [0.0, 3.265, 0.77], [1.539, 2.177, 0.77], [0.0, 7.619, 0.77], [0.0, 0.0, 2.309], [4.618, 5.442, 2.309], [0.0, 4.354, 2.309], [4.618, 1.088, 2.309], [3.079, 0.0, 2.309], [1.539, 5.442, 2.309], [3.079, 4.354, 2.309], [1.539, 1.088, 2.309], [1.539, 2.177, 3.848], [0.0, 7.619, 3.848], [1.539, 6.531, 3.848], [0.0, 3.265, 3.848], [4.618, 2.177, 3.848], [3.079, 7.619, 3.848], [4.618, 6.531, 3.848], [3.079, 3.265, 3.848], [3.086, 4.349, 5.401], [1.538, 1.084, 5.376], [3.08, -0.002, 5.402], [1.545, 5.437, 5.386], [-0.005, 4.358, 5.385], [4.616, 1.092, 5.399], [-0.004, 0.001, 5.388], [4.615, 5.448, 5.385], [1.534, 2.182, 6.904], [6.152, 7.6, 6.904], [1.547, 6.535, 6.919], [0.002, 3.268, 6.914], [4.632, 2.167, 6.959], [3.082, 7.628, 6.952], [3.076, 3.258, 6.958], [4.604, 6.518, 6.962], [1.553, 1.082, 8.419], [6.129, 4.395, 8.445], [4.605, 5.427, 8.448], [1.509, 5.485, 8.489], [0.069, 8.63, 8.47], [3.068, 4.388, 8.504], [4.664, 1.029, 8.53], [3.091, 8.688, 8.546], [1.324, 6.861, 9.852], [1.505, 2.221, 9.89], [6.152, 3.325, 9.937], [4.677, 2.219, 10.007], [3.09, 3.233, 10.048], [2.896, 7.781, 10.128], [4.493, 6.184, 10.669], [2.561, 0.34, 12.077], [5.534, 0.836, 12.14], [0.561, 3.536, 12.2], [0.794, 6.555, 12.3], [3.506, 3.813, 12.323], [5.462, 5.107, 14.432], [2.474, 5.453, 14.547], [0.022, 8.064, 14.737], [4.29, 2.29, 14.678], [1.251, 2.102, 14.849], [3.065, 8.322, 15.11], [2.328, 1.086, 17.595], [4.313, 6.774, 17.313], [0.19, 3.933, 17.005], [5.421, 1.035, 17.343], [1.257, 6.883, 17.418], [3.251, 3.926, 17.024], [0.148, 8.194, 19.96], [2.219, 5.008, 19.661], [4.76, 2.548, 20.124], [3.231, 7.879, 19.842], [5.381, 5.339, 19.646], [1.665, 2.138, 20.346]]}, "structure_relaxed_in_r2scan": {"lattice_angstrom": [[6.157, 0.0, 0.0], [0.0, 8.707, 0.0], [-2.54, -2.792, 38.647]], "species": ["Au", "Au", "Y", "Y", "Au", "Y", "Y", "Au", "Au", "Au", "Y", "Y", "C", "Si", "C", "Si", "Si", "Si", "C", "C", "C", "Si", "Si", "C", "Si", "C", "Si", "Si", "C", "Si", "Si", "C", "C", "C", "Si", "C", "C", "C", "Si", "Si", "Si", "Si", "C", "Si", "C", "Si", "C", "Si", "C", "Si", "C", "Si", "C", "Si", "C", "Si", "C", "Si", "C", "Si", "C", "Si", "C", "Si", "C", "Si", "C", "Si", "C", "Si", "C", "Si", "C", "Si", "C", "Si", "C", "Si", "C", "Si", "C", "Si", "C", "Si", "C", "Si", "C", "Si", "C", "Si", "C", "Si", "C", "Si", "C", "Si", "C", "Si", "C", "Si", "C", "Si", "C", "Si", "C", "Si", "C", "Si", "C", "Si", "C", "C", "Si", "C", "Si", "C", "C", "Si", "Si", "C", "Si", "Si", "Si", "C", "Si", "C", "C", "Y", "Y", "Au", "Y", "Au", "Au", "Au", "Y", "Y", "Y", "Au", "Au", "Y", "Y", "Y", "Au", "Au", "Au", "Y", "Y", "Y", "Au", "Au", "Au"], "cartesian_positions_angstrom": [[3.925, 0.68, -16.641], [2.393, 3.733, -16.018], [0.787, 0.118, -16.231], [5.506, 3.24, -16.112], [0.374, 5.973, -15.634], [3.528, 6.509, -15.741], [3.057, 1.616, -13.969], [4.415, 4.651, -13.778], [1.831, 7.582, -13.587], [-0.026, 1.294, -13.62], [1.366, 4.63, -13.042], [4.705, 7.284, -12.093], [3.035, 3.158, -11.696], [4.675, 2.173, -11.612], [0.002, 3.291, -11.507], [1.444, 2.134, -11.483], [1.524, 7.066, -11.227], [3.118, 4.397, -10.157], [4.602, 5.544, -10.119], [4.615, 0.935, -10.123], [1.548, 5.5, -10.084], [6.106, 4.445, -10.066], [2.974, 8.655, -9.936], [1.526, 1.116, -9.935], [0.092, 8.65, -9.914], [3.092, 3.286, -8.554], [4.603, 6.51, -8.508], [4.616, 2.158, -8.515], [6.136, 3.296, -8.508], [1.532, 2.237, -8.456], [1.546, 6.498, -8.437], [3.068, 7.603, -8.41], [0.002, 7.584, -8.407], [4.617, 1.094, -6.951], [3.094, 4.342, -6.954], [4.613, 5.443, -6.94], [1.536, 1.11, -6.929], [1.539, 5.408, -6.927], [6.136, 4.344, -6.933], [3.073, 0.008, -6.909], [0.001, 0.002, -6.908], [4.615, 6.527, -5.393], [3.08, 3.264, -5.402], [4.617, 2.178, -5.39], [3.076, 7.62, -5.384], [1.54, 6.523, -5.386], [6.153, 3.265, -5.391], [1.538, 2.181, -5.382], [6.158, 7.617, -5.383], [0.0, 0.0, -3.848], [4.618, 5.442, -3.848], [0.0, 4.354, -3.848], [4.618, 1.088, -3.848], [3.079, 0.0, -3.848], [1.539, 5.442, -3.848], [3.079, 4.354, -3.848], [1.539, 1.088, -3.848], [1.539, 2.177, -2.309], [0.0, 7.619, -2.309], [1.539, 6.531, -2.309], [0.0, 3.265, -2.309], [4.618, 2.177, -2.309], [3.079, 7.619, -2.309], [4.618, 6.531, -2.309], [3.079, 3.265, -2.309], [3.079, 4.354, -0.77], [1.539, 1.088, -0.77], [3.079, 0.0, -0.77], [1.539, 5.442, -0.77], [6.157, 4.354, -0.77], [4.618, 1.088, -0.77], [6.157, 0.0, -0.77], [4.618, 5.442, -0.77], [4.618, 6.531, 0.77], [3.079, 3.265, 0.77], [4.618, 2.177, 0.77], [3.079, 7.619, 0.77], [1.539, 6.531, 0.77], [0.0, 3.265, 0.77], [1.539, 2.177, 0.77], [0.0, 7.619, 0.77], [0.0, 0.0, 2.309], [4.618, 5.442, 2.309], [0.0, 4.354, 2.309], [4.618, 1.088, 2.309], [3.079, 0.0, 2.309], [1.539, 5.442, 2.309], [3.079, 4.354, 2.309], [1.539, 1.088, 2.309], [1.539, 2.177, 3.848], [0.0, 7.619, 3.848], [1.539, 6.531, 3.848], [0.0, 3.265, 3.848], [4.618, 2.177, 3.848], [3.079, 7.619, 3.848], [4.618, 6.531, 3.848], [3.079, 3.265, 3.848], [3.086, 4.351, 5.397], [1.538, 1.085, 5.377], [3.078, -0.002, 5.403], [1.544, 5.436, 5.389], [-0.007, 4.356, 5.386], [4.615, 1.092, 5.402], [-0.003, 0.001, 5.385], [4.614, 5.448, 5.382], [1.528, 2.184, 6.904], [6.154, 7.605, 6.898], [1.546, 6.536, 6.921], [0.002, 3.272, 6.917], [4.631, 2.17, 6.96], [3.079, 7.631, 6.95], [3.069, 3.259, 6.956], [4.604, 6.525, 6.946], [1.549, 1.085, 8.421], [6.129, 4.397, 8.446], [4.598, 5.428, 8.433], [1.505, 5.493, 8.502], [0.065, 8.641, 8.454], [3.059, 4.389, 8.494], [4.66, 1.026, 8.537], [3.088, 8.694, 8.539], [1.289, 6.874, 9.873], [1.508, 2.218, 9.893], [6.15, 3.327, 9.937], [4.672, 2.224, 10.01], [3.092, 3.236, 10.037], [2.878, 7.794, 10.135], [4.444, 6.162, 10.62], [2.547, 0.328, 12.065], [5.512, 0.887, 12.158], [0.513, 3.56, 12.17], [0.722, 6.538, 12.306], [3.47, 3.838, 12.296], [5.451, 5.131, 14.474], [2.451, 5.465, 14.541], [0.096, 8.094, 14.77], [4.299, 2.322, 14.658], [1.26, 2.13, 14.827], [3.14, 8.345, 15.113], [2.364, 1.078, 17.596], [4.332, 6.759, 17.27], [0.203, 3.912, 17.015], [5.431, 1.032, 17.338], [1.286, 6.851, 17.467], [3.252, 3.94, 16.996], [0.178, 8.165, 19.957], [2.252, 4.981, 19.673], [4.787, 2.524, 20.138], [3.276, 7.849, 19.843], [5.362, 5.337, 19.586], [1.722, 2.076, 20.402]]}}, {"contact_face": "(110)", "contact_strains_percent": [5.2, 5.2], "area_angstrom2": 40.2, "formula": "C36Au12Si36Y12", "electron_barrier_eV": 0.69, "hole_barrier_eV": 1.53, "interface_energy_J_per_m2": 1.79, "k_mesh": [6, 4, 1], "largest_force_eV_per_angstrom": 0.06, "relaxation_settled": true, "thickest_mixed_layer_angstrom": 0.0, "contact_atoms": 24, "contact_atoms_over_3.6_angstrom_from_the_semiconductors": 16, "structure_from_the_learned_potential": {"lattice_angstrom": [[3.079, 4.354, 0.0], [-6.157, 4.354, 0.0], [-0.0, -2.201, 33.067]], "species": ["Y", "Au", "Au", "Y", "Y", "Au", "Au", "Y", "C", "C", "Si", "C", "Si", "Si", "Si", "C", "Si", "C", "Si", "C", "Si", "C", "Si", "C", "Si", "C", "Si", "C", "Si", "C", "Si", "C", "Si", "C", "Si", "C", "Si", "C", "Si", "C", "Si", "C", "Si", "C", "Si", "C", "Si", "C", "Si", "C", "Si", "C", "Si", "C", "Si", "C", "Si", "C", "Si", "C", "Si", "C", "Si", "C", "Si", "C", "Si", "C", "C", "Si", "C", "Si", "C", "Si", "Si", "Si", "C", "C", "Si", "C", "Y", "Au", "Au", "Y", "Y", "Au", "Au", "Y", "Y", "Y", "Au", "Au", "Y", "Y", "Au", "Au"], "cartesian_positions_angstrom": [[1.621, 5.294, -13.046], [-4.529, 5.857, -12.934], [-1.873, 3.989, -12.922], [-1.676, 7.225, -12.808], [0.212, 3.129, -10.769], [0.235, 6.154, -10.635], [0.023, 0.128, -10.435], [-3.08, 5.008, -10.283], [-3.084, 7.549, -8.53], [-0.022, 3.253, -8.44], [-1.458, 6.627, -8.434], [-3.059, 3.352, -8.435], [-1.564, 2.264, -8.4], [1.486, 2.198, -8.374], [-3.087, 8.674, -6.979], [1.535, 5.414, -6.957], [-0.01, 4.347, -6.96], [-1.523, 5.463, -6.933], [-3.062, 4.386, -6.914], [-4.632, 5.41, -6.897], [-1.533, 6.543, -5.386], [-3.068, 3.271, -5.387], [-4.628, 6.532, -5.378], [-3.084, 7.615, -5.403], [-1.535, 2.171, -5.393], [-0.005, 3.27, -5.391], [-3.079, 4.354, -3.848], [-1.539, 5.442, -3.848], [-6.157, 4.354, -3.848], [-4.618, 5.442, -3.848], [0.0, 4.354, -3.848], [-1.539, 1.088, -3.848], [-1.539, 6.531, -2.309], [-3.079, 3.265, -2.309], [-4.618, 6.531, -2.309], [-3.079, 7.619, -2.309], [-1.539, 2.177, -2.309], [0.0, 3.265, -2.309], [-3.079, 4.354, -0.77], [-1.539, 5.442, -0.77], [-6.157, 4.354, -0.77], [-4.618, 5.442, -0.77], [0.0, 4.354, -0.77], [-1.539, 1.088, -0.77], [-1.539, 6.531, 0.77], [-3.079, 3.265, 0.77], [-4.618, 6.531, 0.77], [-3.079, 7.619, 0.77], [-1.539, 2.177, 0.77], [0.0, 3.265, 0.77], [-3.079, 4.354, 2.309], [-1.539, 5.442, 2.309], [-6.157, 4.354, 2.309], [-4.618, 5.442, 2.309], [0.0, 4.354, 2.309], [-1.539, 1.088, 2.309], [-1.539, 6.531, 3.848], [-3.079, 3.265, 3.848], [-4.618, 6.531, 3.848], [-3.079, 7.619, 3.848], [-1.539, 2.177, 3.848], [0.0, 3.265, 3.848], [-3.075, 4.348, 5.393], [-1.544, 5.445, 5.391], [-6.151, 4.366, 5.385], [-4.608, 5.447, 5.386], [-0.01, 4.354, 5.379], [-1.545, 1.084, 5.403], [-0.013, 3.233, 6.896], [1.555, 2.208, 6.912], [-3.062, 7.638, 6.93], [-1.55, 6.522, 6.961], [-3.085, 3.237, 6.956], [-1.548, 2.145, 6.979], [-0.047, 4.372, 8.376], [-3.104, 4.436, 8.403], [-1.56, 5.424, 8.441], [-4.598, 5.523, 8.431], [0.079, 0.095, 8.43], [1.536, 5.374, 8.53], [1.545, 2.818, 10.278], [-1.519, 2.28, 10.458], [-4.384, 3.953, 10.632], [-1.323, 5.281, 10.77], [-0.135, 0.68, 12.804], [-3.407, 6.152, 12.92], [0.09, 3.662, 12.929], [-3.0, 3.102, 13.052], [1.591, 3.0, 15.433], [-1.457, 5.206, 15.216], [-4.727, 4.21, 15.336], [-1.313, 1.902, 15.351], [0.081, 0.85, 17.853], [-3.027, 2.998, 17.634], [-2.852, 6.254, 17.714], [-0.104, 4.207, 17.734]]}, "structure_relaxed_in_r2scan": {"lattice_angstrom": [[3.079, 4.354, 0.0], [-6.157, 4.354, 0.0], [-0.001, -2.224, 32.936]], "species": ["Y", "Au", "Au", "Y", "Y", "Au", "Au", "Y", "C", "C", "Si", "C", "Si", "Si", "Si", "C", "Si", "C", "Si", "C", "Si", "C", "Si", "C", "Si", "C", "Si", "C", "Si", "C", "Si", "C", "Si", "C", "Si", "C", "Si", "C", "Si", "C", "Si", "C", "Si", "C", "Si", "C", "Si", "C", "Si", "C", "Si", "C", "Si", "C", "Si", "C", "Si", "C", "Si", "C", "Si", "C", "Si", "C", "Si", "C", "Si", "C", "C", "Si", "C", "Si", "C", "Si", "Si", "Si", "C", "C", "Si", "C", "Y", "Au", "Au", "Y", "Y", "Au", "Au", "Y", "Y", "Y", "Au", "Au", "Y", "Y", "Au", "Au"], "cartesian_positions_angstrom": [[1.638, 5.324, -12.976], [-4.573, 5.881, -12.906], [-1.93, 4.002, -12.878], [-1.676, 7.256, -12.776], [0.155, 3.197, -10.739], [0.278, 6.244, -10.61], [0.061, 0.152, -10.4], [-3.089, 5.084, -10.267], [-3.083, 7.531, -8.538], [-0.022, 3.247, -8.42], [-1.449, 6.642, -8.429], [-3.051, 3.358, -8.459], [-1.559, 2.258, -8.394], [1.479, 2.201, -8.373], [-3.086, 8.668, -6.974], [1.537, 5.41, -6.954], [-0.008, 4.347, -6.946], [-1.517, 5.463, -6.934], [-3.06, 4.387, -6.919], [-4.632, 5.406, -6.902], [-1.531, 6.543, -5.387], [-3.066, 3.271, -5.391], [-4.631, 6.526, -5.38], [-3.086, 7.609, -5.402], [-1.532, 2.171, -5.394], [-0.003, 3.268, -5.386], [-3.079, 4.354, -3.848], [-1.539, 5.442, -3.848], [-6.157, 4.354, -3.848], [-4.618, 5.442, -3.848], [0.0, 4.354, -3.848], [-1.539, 1.088, -3.848], [-1.539, 6.531, -2.309], [-3.079, 3.265, -2.309], [-4.618, 6.531, -2.309], [-3.079, 7.619, -2.309], [-1.539, 2.177, -2.309], [0.0, 3.265, -2.309], [-3.079, 4.354, -0.77], [-1.539, 5.442, -0.77], [-6.157, 4.354, -0.77], [-4.618, 5.442, -0.77], [0.0, 4.354, -0.77], [-1.539, 1.088, -0.77], [-1.539, 6.531, 0.77], [-3.079, 3.265, 0.77], [-4.618, 6.531, 0.77], [-3.079, 7.619, 0.77], [-1.539, 2.177, 0.77], [0.0, 3.265, 0.77], [-3.079, 4.354, 2.309], [-1.539, 5.442, 2.309], [-6.157, 4.354, 2.309], [-4.618, 5.442, 2.309], [0.0, 4.354, 2.309], [-1.539, 1.088, 2.309], [-1.539, 6.531, 3.848], [-3.079, 3.265, 3.848], [-4.618, 6.531, 3.848], [-3.079, 7.619, 3.848], [-1.539, 2.177, 3.848], [0.0, 3.265, 3.848], [-3.072, 4.346, 5.395], [-1.542, 5.443, 5.387], [-6.148, 4.364, 5.389], [-4.605, 5.447, 5.392], [-0.013, 4.348, 5.381], [-1.547, 1.077, 5.403], [-0.015, 3.227, 6.904], [1.558, 2.207, 6.922], [-3.057, 7.637, 6.936], [-1.547, 6.521, 6.949], [-3.081, 3.231, 6.956], [-1.546, 2.135, 6.976], [-0.06, 4.375, 8.377], [-3.099, 4.433, 8.396], [-1.561, 5.421, 8.424], [-4.591, 5.532, 8.463], [0.09, 0.105, 8.435], [1.535, 5.35, 8.54], [1.525, 2.896, 10.276], [-1.478, 2.319, 10.409], [-4.334, 4.052, 10.621], [-1.386, 5.36, 10.746], [-0.132, 0.702, 12.798], [-3.464, 6.162, 12.892], [0.047, 3.685, 12.924], [-2.976, 3.124, 12.992], [1.585, 3.016, 15.401], [-1.472, 5.226, 15.186], [-4.702, 4.236, 15.289], [-1.309, 1.954, 15.292], [0.064, 0.865, 17.78], [-3.032, 3.014, 17.563], [-2.847, 6.3, 17.675], [-0.082, 4.236, 17.677]]}}], "notes_on_the_results": {"notes": ["the search could add or remove atoms at the chemical potentials given, as if from a reservoir, and the interface energy includes what that gained; had the two crystals been their only source, with pure elements left over, the same cells would give 1.86 J/m², or less if those elements reacted in turn"]}, "run_times": ["structure search with the learned potential PET-MAD, 2 runs (96 to 151 atoms): 366 to 422 s each on 16 vCPUs (Intel Xeon).", "r²SCAN relaxation in our DFT code, 2 runs (96 to 151 atoms): 59 to 137 s each on 16 vCPUs (AMD EPYC).", "r²SCAN single point in our DFT code (151 atoms): 793 s on 16 vCPUs (Intel Xeon).", "r²SCAN single point in our DFT code (96 atoms): 128 s on 16 vCPUs (Intel Xeon)."]}